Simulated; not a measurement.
{"formula": "Cs2PbGeO4", "space_group": "Pmmn", "property": "relaxed structure and formation energy", "method": {"name": "r²SCAN", "program": "dft", "known_error": "On oxides and halides in our tests, it missed measured formation enthalpies by 0.07 eV per atom and volumes by 1% on average. Its competing phases and elements may have used any of our builds. Put on one zero, their energies agreed within 0.13 meV per atom in nine of ten, but about one magnetic run in fifty ended in another state."}, "notes": ["A learned potential took the relaxation's first steps, and DFT finished it. No distortion of lower symmetry was looked for, except any that an order of spins or orbitals brings, so the crystal may be unstable against one.", "The values with spin–orbit coupling rest on a further run, with no atom moved. All the others leave it out. In our tests on four compounds of Pb, formation energies lay 0.12 eV per atom below measured enthalpies on average without the coupling, and 0.03 below with it.", "The hull is built from a list of measured and predicted phases of these elements, in the same method. Most of those were relaxed by a learned potential and then loosely by DFT, which in a few left the potential's cell as it was.", "Without spin–orbit coupling, which lowers free atoms of Tl, Pb, Bi and Po, the cohesive energy is too high.", "A label such as O1 counts that element's sites, in the structure's order.", "The formation energy is relative to bcc Cs, fcc Pb, diamond Ge and O₂ molecules.", "Our list of phases has no other structure of this formula, so none was compared.", "The gap in r²SCAN is typically 20 to 30% too narrow, by our tests.", "With spin–orbit coupling a gap in r²SCAN is usually too narrow, so it needn't be nearer the real one than the gap without."], "values": {"formation_energy_eV_per_atom": -1.691, "energy_above_hull_meV_per_atom": 39, "cohesive_energy_eV_per_atom": 4.12, "band_gap_eV": 3.41, "gap_is_direct": false, "least_direct_gap_eV": 3.66, "density_g_per_cm3": 5.9, "volume_Å3_per_atom": 21.43, "magnetic_order": "none", "formation_energy_with_spin_orbit_eV_per_atom": -1.658, "band_gap_with_spin_orbit_eV": 3.05, "least_direct_gap_with_spin_orbit_eV": 3.36, "dimensions_of_bonding": 3, "is_polar": false, "nearest_neighbours_Å": {"Ge–O": 1.75, "Pb–O": 2.19, "Cs–O": 3.09}, "neighbours": {"Cs": "7 O at 3.09 to 3.20 Å [1 more O at 3.90 Å]", "Pb": "4 O (2 at 2.19 and 2 at 2.58 Å, the nearest two 97° apart) [PbO₄, with angles of 97 and 160°]", "Ge": "4 O (2 at 1.75 and 2 at 1.79 Å) [GeO₄ tetrahedron, angles 108 to 117°]", "O1": "1 Ge at 1.75 Å, 1 Pb at 2.58 Å (Ge–O–Pb 138°) and 3 Cs (1 at 3.09 and 2 at 3.12 Å)", "O2": "1 Ge at 1.79 Å, 1 Pb at 2.19 Å (Ge–O–Pb 175°) and 4 Cs (2 at 3.17 and 2 at 3.20 Å)"}, "shortest_distances_of_other_pairs_Å": {"Cs–Ge": 3.61, "Cs–Pb": 3.76, "Cs–Cs": 3.87, "Pb–Ge": 3.98}, "lowest_mixture_of_other_formulas": [{"formula": "Cs2GeO3", "space_group": "P2_1/c", "share_of_atoms": 0.75, "formation_energy_eV_per_atom": -1.891, "structure_is_from": "the Materials Project"}, {"formula": "PbO", "space_group": "P4/nmm", "share_of_atoms": 0.25, "formation_energy_eV_per_atom": -1.248, "structure_is_from": "the Materials Project"}], "energy_above_that_mixture_meV_per_atom": 39}, "structure": {"origin_choice": 2, "cell": {"a": 6.18, "b": 8.055, "c": 6.888}, "sites": [["Cs", "4e", 0.25, 0.0099, 0.221], ["Pb", "2a", 0.25, 0.25, 0.7158], ["Ge", "2b", 0.25, 0.75, 0.6473], ["O", "4e", 0.25, 0.5654, 0.7806], ["O", "4f", 0.5151, 0.25, 0.5057]], "relaxed_in": "r²SCAN", "before_relaxation": {"source": "a calculated one from the Alexandria database", "space_group": "Pmmn", "origin_choice": 2, "cell": {"a": 6.298, "b": 8.122, "c": 7.021}, "sites": [["Cs", "4e", 0.25, 0.008, 0.2214], ["Pb", "2a", 0.25, 0.25, 0.7061], ["Ge", "2b", 0.25, 0.75, 0.6532], ["O", "4e", 0.25, 0.5648, 0.7866], ["O", "4f", 0.5178, 0.25, 0.5007]]}}, "notes_on_the_results": {"notes": ["Through its 4 O, Pb shares corners with 4 Ge. Through its 4 O, Ge shares corners with 4 Pb. That count leaves out Cs.", "No moments survive from a start with parallel spins.", "The band gap is indirect, from a point near k = (0.28, 0.46, 0.04) to a point near k = (0.14, 0, 0). The least direct gap lies at a point near k = (0, 0.39, 0.31). Here k is in the reciprocal axes of the conventional cell."]}, "run_times": {"relaxation_and_ground_state": ["The learned potential PET-MAD, first guess at the structure, which DFT may not use (16 atoms): 12 s on 4 vCPUs (AMD EPYC).", "r²SCAN single point, 3 runs (16 atoms): from 10 s (24 k-points) to 18 s (120 k-points) on 4 vCPUs, summing to 45 s.", "r²SCAN relaxation (16 atoms, 36 k-points, 6 steps): 14 s on 4 vCPUs (AMD EPYC).", "r²SCAN single point with band energies (16 atoms, 36 k-points, bands at 56 k-points): 7 s on 16 vCPUs (Intel Xeon).", "r²SCAN single point with band energies, 5 runs (16 atoms, 36 k-points): from 12 s (bands at 25 k-points) to 21 s (bands at 34 k-points) on 4 vCPUs, summing to 83 s.", "r²SCAN+SOC single point with band energies, 2 runs (16 atoms, 24 k-points): 13 s (bands at 16 k-points) and 23 s (with a search for the band edges over many further k-points) on 16 vCPUs (Intel Xeon).", "Together these used 22 vCPU-minutes."]}}